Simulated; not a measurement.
{"material": "amorphous SiO₂/largely crystalline HfO₂ with an oxide layer of Tl", "family": "dipole layers between amorphous silica and largely crystalline hafnia", "design": {"dopant": "Tl", "codopant": null, "share": 50}, "added_cations_1e14_per_cm2": {"Tl": 7.26}, "method": "Learned potentials made this structure. NEP89 quenched the two films, and PET-MAD relaxed them, and then, with every mass set to 25 u, melted the middle of the stack at 5000 K, held it at 3200 K for 4.5 ps, cooled it to 1400 K in 9 ps and then to 100 K, and relaxed it. r²SCAN at 500 eV (PAW, Γ point, dipole correction) then relaxed it for up to 12 steps, towards 0.12 eV/Å. Atoms tagged 0 stayed where the potentials put them, and those tagged 2 moved as one body. The undoped stacks' and crystalline oxides' values were calculated beforehand in the DFT code, with the same PAW files. A threshold shift is the vacuum step of a blank, which is the same stack with a layer of HfO₂, less this stack's.", "check_against_measurements": "This method missed its check: for six elements, differences between mean shifts were 0.32 V off, where 0.25 was allowed and predicting no change gives 0.44. That supports a large change's direction, and not its size. The other quantities are unchecked. No measured shift was compared for Tl.", "limits": "There is no silicon channel, gate metal or fixed charge, and the layer was put at the interface by hand. The potentials have no explicit long-range electrostatics. PET-MAD's energies favour large dipoles more than r²SCAN's do, so it probably exaggerates differences between layers. The slab's free faces can set its gap. The melt's height is fixed by an assumed volume for each oxide, which the added thickness mostly repeats.", "note": "This is one small glass. Its step scatters from glass to glass by 0.6 to 1.2 V, depending on the layer, so only the mean of many is a prediction. A state's shares are as the DFT code divides it among the atoms, and another division would give other shares.", "zero_of_the_shifts": "The blank only adds HfO₂ to HfO₂, which should shift nothing, yet its vacuum step lies 0.26 ± 0.05 V from that of the stack with no layer, for an unknown cause. So the zero of these shifts is unsure by about that much, and those from the blank were mostly more negative than the measured ones.", "threshold_shift_of_all_cells_V": {"mean": -1.111, "standard_error": 0.082, "cells": 122, "mean_from_the_stack_with_no_layer": -0.859}, "r2SCAN": {"vacuum_step_hafnia_less_silica_eV": -0.456, "slab_gap_eV": 2.583, "highest_filled_state_shares": {"O": 0.53, "Si": 0.01, "Hf": 0.04, "Tl": 0.43}, "lowest_empty_state_shares": {"O": 0.28, "Si": 0.0, "Hf": 0.05, "Tl": 0.67}, "threshold_shift_V": -1.103, "largest_force_left_eV_per_angstrom": 0.079, "dopants": {"Tl": {"effective_coordination_number": 2.91, "oxygen_bond_angstrom": 2.572, "share_of_its_oxygens_on_Si": 0.11, "share_of_its_oxygens_on_Hf": 0.95}}, "Si_O_Si_bridges": 47, "oxygens_on_one_Si": 2, "O_O_bonds": 0}, "structure_from_the_learned_potentials": {"cell_angstrom": [10.5, 10.5, 29.0], "elements": "O O Si O O O O Si Si O O Si O O O Si O O Si Si Si O O Si O O O Si O O Si Si O O O O O Si Si O O O Si Si O O Si O O Si O O O O O O O O O Si O Si Si O O O O Si Si O O Si O Hf O Hf O Hf Hf O O Hf Hf O O O O Hf O O O O O O O Hf O Hf O Hf O Hf O O Hf O O Hf O O O Hf O Hf O O O O O Hf O O O Hf O O O O Hf Hf O Hf Hf Hf O O O Hf O O O O O Hf O Tl O Tl Tl Tl O Tl Tl Tl Tl O", "tags": "011101000101001110010010000011001100010010101110111010100001101011110111112211121121222211222112111112122111222222221111121112121221121222211222111111111111", "positions_angstrom": [[2.293, 9.936, 7.092], [7.624, 0.606, 10.114], [5.214, 7.466, 11.964], [2.84, 5.33, 10.757], [10.026, 10.475, 7.298], [9.102, 6.386, 12.051], [7.614, 9.796, 5.989], [3.198, 8.731, 6.498], [0.568, 2.601, 8.565], [3.949, 1.178, 12.34], [9.346, 1.275, 5.201], [3.846, 10.295, 11.462], [1.461, 1.271, 8.573], [9.196, 4.045, 5.332], [5.881, 2.841, 11.637], [6.797, 6.316, 9.61], [6.636, 7.346, 12.767], [6.15, 9.936, 8.144], [1.002, 10.329, 7.992], [7.174, 3.79, 11.504], [3.392, 6.002, 7.374], [3.493, 7.612, 7.651], [7.274, 4.728, 12.83], [0.441, 7.893, 5.698], [5.853, 1.203, 6.183], [0.282, 7.858, 7.339], [1.754, 5.787, 7.441], [6.083, 5.442, 6.64], [8.157, 7.241, 9.822], [4.828, 0.158, 10.198], [0.398, 6.431, 8.15], [9.341, 2.633, 6.121], [7.092, 4.818, 10.234], [3.65, 2.889, 10.284], [2.081, 8.043, 5.426], [0.166, 2.857, 7.023], [4.703, 9.292, 6.016], [2.958, 4.193, 9.613], [6.062, 10.117, 6.528], [10.09, 9.16, 5.116], [3.703, 3.826, 12.746], [6.029, 2.026, 8.643], [3.011, 5.298, 12.393], [9.2, 10.286, 5.892], [0.816, 9.424, 9.302], [1.439, 3.792, 9.195], [0.643, 9.813, 10.845], [9.614, 5.577, 7.554], [10.15, 0.591, 11.16], [4.282, 2.677, 11.77], [9.676, 2.352, 9.354], [6.267, 6.156, 8.083], [4.172, 6.447, 12.671], [4.55, 5.86, 6.173], [2.207, 9.998, 11.369], [10.116, 6.56, 5.186], [7.469, 5.895, 5.866], [5.995, 3.833, 6.644], [8.076, 2.392, 7.101], [6.161, 0.55, 9.334], [4.551, 8.962, 12.1], [9.087, 5.544, 5.977], [8.94, 1.518, 10.519], [3.85, 4.76, 8.344], [10.255, 8.54, 11.382], [1.711, 5.506, 13.252], [5.577, 7.04, 10.434], [9.546, 7.208, 10.721], [6.465, 2.39, 7.126], [8.41, 2.719, 11.505], [0.195, 6.556, 9.745], [7.828, 6.255, 13.07], [2.44, 3.154, 16.457], [7.96, 0.88, 19.74], [4.692, 0.542, 21.874], [8.184, 1.804, 23.453], [8.781, 2.412, 18.869], [2.9, 3.252, 18.524], [4.568, 0.481, 19.581], [6.43, 2.955, 23.882], [6.484, 4.551, 20.263], [8.735, 6.589, 16.528], [9.93, 4.389, 22.351], [8.124, 10.086, 18.125], [4.691, 5.791, 21.868], [9.937, 0.513, 23.827], [1.18, 0.547, 21.87], [4.686, 7.051, 23.45], [0.972, 10.312, 17.935], [6.207, 6.983, 19.523], [9.939, 8.204, 23.88], [8.187, 8.52, 22.067], [4.688, 8.518, 22.062], [10.188, 2.234, 16.358], [3.405, 1.243, 17.829], [4.684, 1.804, 23.453], [0.678, 7.69, 19.183], [4.707, 5.644, 19.746], [9.948, 10.217, 20.148], [10.037, 3.687, 17.848], [8.212, 4.956, 17.875], [1.181, 1.804, 23.452], [2.084, 0.258, 15.134], [1.181, 3.271, 22.06], [1.183, 7.054, 23.447], [2.89, 9.822, 20.189], [8.272, 6.385, 14.582], [1.543, 1.378, 16.605], [6.44, 0.513, 23.825], [4.684, 3.265, 22.058], [2.933, 5.762, 23.812], [9.936, 9.641, 22.354], [8.179, 5.797, 21.87], [2.932, 4.384, 22.348], [8.181, 3.27, 22.062], [1.175, 5.795, 21.867], [3.098, 1.912, 20.128], [2.944, 4.544, 20.283], [6.459, 9.81, 20.231], [9.984, 8.978, 18.37], [3.215, 6.889, 19.318], [2.934, 8.202, 23.878], [4.992, 9.608, 18.055], [6.645, 8.58, 18.399], [10.123, 5.096, 16.255], [6.434, 5.762, 23.826], [9.915, 4.923, 20.086], [6.434, 8.203, 23.884], [1.404, 6.0, 19.786], [6.439, 9.637, 22.356], [8.192, 0.546, 21.871], [1.43, 0.682, 19.804], [8.033, 5.744, 19.732], [6.432, 4.388, 22.352], [1.352, 4.761, 18.245], [9.931, 2.955, 23.88], [2.934, 0.512, 23.82], [8.185, 7.051, 23.454], [2.933, 2.953, 23.878], [9.892, 8.221, 16.476], [8.572, 7.465, 18.712], [1.186, 8.521, 22.056], [9.93, 5.763, 23.822], [2.937, 9.637, 22.353], [6.826, 7.489, 16.706], [2.068, 5.534, 15.874], [0.976, 2.331, 18.693], [4.502, 0.424, 15.532], [5.372, 5.876, 15.592], [2.912, 8.391, 17.508], [4.555, 4.426, 18.149], [8.5, 0.597, 15.7], [1.094, 8.613, 14.434], [10.382, 3.874, 13.873], [6.431, 3.029, 17.355], [6.154, 1.713, 19.327]]}, "structure_after_r2SCAN": {"cell_angstrom": [10.5, 10.5, 29.0], "elements": "O O Si O O O O Si Si O O Si O O O Si O O Si Si Si O O Si O O O Si O O Si Si O O O O O Si Si O O O Si Si O O Si O O Si O O O O O O O O O Si O Si Si O O O O Si Si O O Si O Hf O Hf O Hf Hf O O Hf Hf O O O O Hf O O O O O O O Hf O Hf O Hf O Hf O O Hf O O Hf O O O Hf O Hf O O O O O Hf O O O Hf O O O O Hf Hf O Hf Hf Hf O O O Hf O O O O O Hf O Tl O Tl Tl Tl O Tl Tl Tl Tl O", "tags": "011101000101001110010010000011001100010010101110111010100001101011110111112211121121222211222112111112122111222222221111121112121221121222211222111111111111", "positions_angstrom": [[2.293, 9.936, 7.092], [7.644, 0.6, 10.098], [5.291, 7.453, 11.993], [2.876, 5.332, 10.749], [10.026, 10.475, 7.298], [9.132, 6.342, 12.02], [7.614, 9.796, 5.989], [3.198, 8.731, 6.498], [0.568, 2.601, 8.565], [3.965, 1.164, 12.326], [9.346, 1.275, 5.201], [3.878, 10.27, 11.475], [1.461, 1.271, 8.573], [9.196, 4.045, 5.332], [5.882, 2.847, 11.63], [6.827, 6.305, 9.61], [6.716, 7.342, 12.804], [6.15, 9.936, 8.144], [1.002, 10.329, 7.992], [7.184, 3.789, 11.515], [3.392, 6.002, 7.374], [3.493, 7.612, 7.651], [7.289, 4.724, 12.84], [0.441, 7.893, 5.698], [5.853, 1.203, 6.183], [0.282, 7.858, 7.339], [1.754, 5.787, 7.441], [6.083, 5.442, 6.64], [8.195, 7.223, 9.789], [4.861, 0.138, 10.209], [0.398, 6.431, 8.15], [9.341, 2.633, 6.121], [7.113, 4.805, 10.23], [3.648, 2.868, 10.274], [2.081, 8.043, 5.426], [0.166, 2.857, 7.023], [4.703, 9.292, 6.016], [2.968, 4.185, 9.619], [6.062, 10.117, 6.528], [10.09, 9.16, 5.116], [3.684, 3.806, 12.733], [6.029, 2.026, 8.643], [3.063, 5.306, 12.387], [9.2, 10.286, 5.892], [0.828, 9.423, 9.296], [1.448, 3.788, 9.191], [0.663, 9.796, 10.846], [9.614, 5.577, 7.554], [10.165, 0.577, 11.147], [4.283, 2.666, 11.764], [9.68, 2.35, 9.352], [6.267, 6.156, 8.083], [4.268, 6.401, 12.663], [4.55, 5.86, 6.173], [2.237, 9.97, 11.355], [10.116, 6.56, 5.186], [7.469, 5.895, 5.866], [5.995, 3.833, 6.644], [8.076, 2.392, 7.101], [6.174, 0.55, 9.338], [4.594, 8.94, 12.112], [9.087, 5.544, 5.977], [8.953, 1.514, 10.523], [3.85, 4.76, 8.344], [10.263, 8.526, 11.362], [1.771, 5.576, 13.24], [5.642, 7.056, 10.45], [9.568, 7.187, 10.713], [6.465, 2.39, 7.126], [8.413, 2.71, 11.499], [0.225, 6.541, 9.741], [7.901, 6.229, 13.092], [2.855, 3.265, 16.432], [8.395, 0.972, 19.72], [5.127, 0.66, 21.848], [8.619, 1.922, 23.427], [9.216, 2.509, 18.861], [3.33, 3.372, 18.483], [4.995, 0.601, 19.555], [6.865, 3.073, 23.856], [6.917, 4.667, 20.237], [9.06, 6.676, 16.5], [10.365, 4.508, 22.325], [8.54, 10.196, 18.09], [5.126, 5.91, 21.843], [10.372, 0.632, 23.801], [1.615, 0.666, 21.844], [5.121, 7.17, 23.424], [1.393, 10.419, 17.903], [6.638, 7.107, 19.545], [10.374, 8.323, 23.854], [8.622, 8.638, 22.041], [5.124, 8.637, 22.036], [10.598, 2.352, 16.355], [3.838, 1.358, 17.793], [5.12, 1.922, 23.427], [1.091, 7.786, 19.113], [5.141, 5.76, 19.732], [10.372, 10.302, 20.112], [10.451, 3.802, 17.858], [8.603, 5.058, 17.868], [1.616, 1.923, 23.426], [2.455, 0.333, 15.132], [1.616, 3.39, 22.034], [1.618, 7.173, 23.421], [3.316, 9.942, 20.16], [8.45, 6.326, 14.576], [1.944, 1.492, 16.576], [6.875, 0.632, 23.799], [5.118, 3.384, 22.032], [3.368, 5.88, 23.786], [10.372, 9.76, 22.328], [8.614, 5.916, 21.844], [3.367, 4.503, 22.322], [8.616, 3.389, 22.036], [1.61, 5.913, 21.841], [3.529, 2.026, 20.086], [3.376, 4.659, 20.251], [6.896, 9.918, 20.21], [10.399, 9.079, 18.308], [3.65, 6.996, 19.27], [3.369, 8.32, 23.852], [5.4, 9.706, 18.047], [7.059, 8.693, 18.396], [10.491, 5.214, 16.233], [6.869, 5.88, 23.8], [10.346, 5.033, 20.051], [6.869, 8.322, 23.858], [1.838, 6.116, 19.754], [6.874, 9.756, 22.33], [8.627, 0.665, 21.846], [1.85, 0.791, 19.779], [8.454, 5.866, 19.719], [6.867, 4.507, 22.327], [1.772, 4.887, 18.207], [10.366, 3.074, 23.854], [3.369, 0.631, 23.795], [8.62, 7.17, 23.428], [3.368, 3.072, 23.852], [10.216, 8.313, 16.414], [8.983, 7.572, 18.669], [1.621, 8.64, 22.03], [10.365, 5.882, 23.796], [3.372, 9.756, 22.327], [7.168, 7.559, 16.724], [2.398, 5.618, 15.805], [1.406, 2.449, 18.674], [4.906, 0.52, 15.572], [5.666, 5.86, 15.705], [3.334, 8.499, 17.459], [4.998, 4.541, 18.124], [8.816, 0.825, 15.696], [1.427, 8.736, 14.437], [10.476, 3.997, 13.935], [6.891, 3.116, 17.348], [6.591, 1.813, 19.296]]}, "run_times": ["melt and quench of 2 cells with the learned potential PET-MAD, 64 runs (156 atoms): 1,839 to 5,260 s each on 4 vCPUs (AMD EPYC, Intel Xeon).", "r²SCAN relaxation, 122 runs (156 atoms): 89 to 1,435 s each on 16 vCPUs (AMD EPYC, Intel Xeon).", "HSE06 single point, 4 runs (156 atoms): 441 to 870 s each on 16 vCPUs (AMD EPYC, Intel Xeon)."]}